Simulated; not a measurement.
{"formula": "KCdP", "space_group": "P4/nmm", "property": "band gap", "method": {"name": "HSE06, without phonons or spin–orbit coupling, but for the values that name the coupling", "program": "dft", "known_error": "In our tests on 150 semiconductors to which it gave 1 to 4 eV, HSE06 missed the measured gap by 0.3 eV on average, and was up to about 1 eV too narrow in ionic ones."}, "values": {"band_gap_eV": 1.33, "gap_type": "indirect, but nearly direct", "valence_top_at": "Z", "conduction_bottom_at": "Γ", "least_direct_gap_eV": 1.35, "least_direct_gap_at": "Γ", "band_gap_with_spin_orbit_eV": 1.32}, "structure": {"origin_choice": 2, "cell": {"a": 4.443, "c": 7.684}, "sites": [["K", "2c", 0.25, 0.25, 0.3539], ["Cd", "2a", 0.75, 0.25, 0], ["P", "2c", 0.25, 0.25, 0.7962]], "relaxed_in": "r²SCAN+rVV10", "starting_structure": "a calculated one, made by putting other elements into a structure from the Materials Project or the Crystallography Open Database and relaxing it with the learned potential PET-OMat"}, "ground_state": {"method": "r²SCAN+rVV10", "program": "dft", "energy_above_hull_meV_per_atom": 0, "band_gap_eV": 1.02, "magnetic_order": "none"}, "notes_on_the_results": {"notes": ["The gap with spin–orbit coupling is HSE06's, less the 0.01 eV that the coupling takes from the gap in r²SCAN on this structure.", "The remaining notes are on the crystal's structure and ground state.", "An estimate puts this formula's other structure higher. It rests on a stored DFT result in the DFT code's r²SCAN, shifted by a fit to the scale of the DFT code's r²SCAN+rVV10. Only the shift depends on a structure that a learned potential relaxed."]}, "run_times": {"this_property": ["HSE06 single point with band energies (6 atoms, 108 k-points, bands at 3 k-points): 8 s on 16 vCPUs (AMD EPYC).", "r²SCAN single point, 2 runs (6 atoms): 6 s (75 k-points) and 13 s (294 k-points) on 4 vCPUs (AMD EPYC).", "r²SCAN single point with band energies, 3 runs (6 atoms, 75 k-points): from 5 s (bands at 5 k-points) to 13 s (bands at 64 k-points) on 4 vCPUs (AMD EPYC), summing to 25 s.", "r²SCAN+SOC single point with band energies (6 atoms, 75 k-points, with a search for the band edges over many further k-points): 6 s on 16 vCPUs (AMD EPYC).", "Together these used 6.7 vCPU-minutes.", "Of these, the runs added for a study of the band edges with spin–orbit coupling (methods run: r²SCAN, r²SCAN+SOC) used 4.5 vCPU-minutes.", "A calculation may also rest on runs that weren't added for it."]}}